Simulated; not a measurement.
{"formula": "C15H19NO4S", "space_group": "P2_1", "property": "effective masses", "method": {"name": "r²SCAN+rVV10 without spin–orbit coupling or phonons, as the bare bands' conductivity masses, averaged over each edge's carriers at 300 K", "program": "The DFT code and BoltzTraP2 26.3.1"}, "notes": ["A carrier's mass is the harmonic mean over directions.", "The distance to the next band is the least at one k-point, among the states within 0.1 eV of the edge.", "A density-of-states mass gives the effective density of states at 300 K, and can lie under the conductivity mass where a band isn't parabolic.", "Values are capped at 50 mₑ. A heavier mass is only rough, and the interpolation's noise can make it far too light.", "Coordinates of k are in the reciprocal axes of the conventional cell.", "The remaining notes are on the crystal's structure and ground state.", "In a crystal of molecules, the gap in r²SCAN+rVV10 was typically 35 to 45% narrower than by G₀W₀ in our tests."], "structure": {"cell": {"a": 10.097, "b": 6.126, "c": 11.821, "beta": 101.23}, "sites": [["C", "2a", 0.0065, 0.017, 0.2281], ["C", "2a", 0.018, 0.3498, 0.8533], ["C", "2a", 0.0593, 0.7168, 0.7946], ["C", "2a", 0.1001, 0.9829, 0.342], ["C", "2a", 0.1066, 0.3832, 0.9575], ["C", "2a", 0.1483, 0.7498, 0.8989], ["C", "2a", 0.1719, 0.5834, 0.9803], ["C", "2a", 0.1933, 0.7395, 0.5142], ["C", "2a", 0.2865, 0.7301, 0.4267], ["C", "2a", 0.2937, 0.5, 0.3785], ["C", "2a", 0.3082, 0.9573, 0.2618], ["C", "2a", 0.3503, 0.2754, 0.7286], ["C", "2a", 0.4379, 0.6581, 0.7618], ["C", "2a", 0.4928, 0.8663, 0.0867], ["C", "2a", 0.4679, 0.4173, 0.7858], ["H", "2a", 0.034, 0.6952, 0.1648], ["H", "2a", 0.0389, 0.8478, 0.7316], ["H", "2a", 0.114, 0.1369, 0.39], ["H", "2a", 0.124, 0.254, 0.0213], ["H", "2a", 0.1944, 0.5887, 0.563], ["H", "2a", 0.1973, 0.907, 0.917], ["H", "2a", 0.2206, 0.8762, 0.5735], ["H", "2a", 0.239, 0.6103, 0.0626], ["H", "2a", 0.2417, 0.3256, 0.2422], ["H", "2a", 0.2609, 0.316, 0.7635], ["H", "2a", 0.3295, 0.3004, 0.6354], ["H", "2a", 0.3896, 0.7735, 0.4682], ["H", "2a", 0.3378, 0.6938, 0.7788], ["H", "2a", 0.3742, 0.1032, 0.7459], ["H", "2a", 0.408, 0.9664, 0.045], ["H", "2a", 0.4391, 0.6952, 0.6716], ["H", "2a", 0.4206, 0.3979, 0.9538], ["H", "2a", 0.4663, 0.6943, 0.0743], ["H", "2a", 0.4887, 0.2626, 0.184], ["O", "2a", 0.2285, 0.478, 0.2711], ["O", "2a", 0.2736, 0.104, 0.1904], ["O", "2a", 0.3541, 0.3545, 0.437], ["O", "2a", 0.4223, 0.8443, 0.2725], ["N", "2a", 0.2334, 0.8896, 0.338], ["S", "2a", 0.0271, 0.7828, 0.4276]], "relaxed_in": "r²SCAN+rVV10", "starting_structure": "a measured one from the Crystallography Open Database"}, "values": {"electron_mass_mₑ": 10, "electron_masses_by_direction_mₑ": {"along b": 4.6, "at 2° from c": 15, "at 2° from the normal to the bc plane": "over 50"}, "electron_density_of_states_mass_mₑ": 10, "effective_density_of_conduction_states_at_300_K_per_cm3": 8.5e+20, "conduction_bottom_at": "near k = (0.48, 0.34, 0.02)", "distance_to_the_next_conduction_band_eV": 0.0, "hole_mass_mₑ": 12, "hole_masses_by_direction_mₑ": {"along b": 4.9, "along c": 22, "normal to the bc plane": "over 50"}, "hole_density_of_states_mass_mₑ": 7.6, "effective_density_of_valence_states_at_300_K_per_cm3": 5.2e+20, "valence_top_at": "zone-boundary point k = (0.5, 0, 0)", "distance_to_the_next_valence_band_eV": 0.18}, "ground_state": {"method": "r²SCAN+rVV10", "program": "dft", "energy_above_hull_meV_per_atom": 153, "magnetic_order": "none"}, "notes_on_the_results": {"notes": ["Electrons, whose edge lies at a point near k = (0.48, 0.34, 0.02): 4.58 mₑ along b, 14.8 at 2° from c and 170 at 2° from the normal to the bc plane, with a harmonic mean of 10.3. Their density-of-states mass, with all bands and valleys, is 10.5 mₑ. At the edge's own wavevector, the next band lies 0.12 eV higher. Among the states within 0.1 eV of the edge, that vertical distance falls to zero.", "Holes, whose edge lies at the zone-boundary point k = (0.5, 0, 0): 4.89 mₑ along b, 22.1 along c and 240 normal to the bc plane, with a harmonic mean of 11.8. Their density-of-states mass, with all bands and valleys, is 7.58 mₑ. At the edge's own wavevector, the next band lies 0.40 eV lower. Among the states within 0.1 eV of the edge, that vertical distance falls to about 0.18 eV.", "The remaining notes are on the crystal's structure and ground state.", "Its volume ends 9% smaller than in the measured structure from which it began. The calculation leaves out thermal and zero-point expansion."], "on_the_method": {"known_error": "We have no test on crystals of molecules or on bands as narrow as its electrons' and holes', whose masses depend strongly on the functional, and whose real carriers often hop as small polarons."}}, "run_times": {"this_property": ["r²SCAN+rVV10 single point with band energies, 6 runs (80 atoms, 18 k-points): from 19 s (bands at 1 k-point) to 4.8 min (bands at 320 k-points) on 16 vCPUs, summing to 10 min.", "BoltzTraP2, band interpolation and Boltzmann transport (80 atoms, 8 bands, 296 irreducible k-points): 4 s on 4 vCPUs (Intel Xeon).", "Together these used 2.7 vCPU-hours."]}}